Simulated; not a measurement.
{"formula": "La2Pd3Ga2", "space_group": "Cmcm", "property": "electric field gradients and quadrupole couplings", "method": {"name": "r²SCAN", "program": "our DFT code", "known_error": "In our tests on 74 crystals, 83 quadrupole couplings of various elements lay typically 10% from the measured ones, and within 25% four times in five, though small ones can be far off."}, "notes": ["The gradients are for atoms at rest. Vzz is the tensor's principal value of largest size. A coupling is the size of eQVzz/h, for the isotope's tabulated quadrupole moment Q (Stone, IAEA, INDC(NDS)-0833, 2021). A site's number counts its element's sites in the structure's order."], "caution": "Some of these results are doubtful; see the notes after them.", "structure": {"cell": {"a": 4.203, "b": 19.343, "c": 7.3}, "sites": [["La", "4c", 0, 0.0627, 0.25], ["La", "4c", 0, 0.8499, 0.25], ["Pd", "4c", 0, 0.2276, 0.25], ["Pd", "8f", 0, 0.4332, 0.0475], ["Ga", "8f", 0, 0.305, 0.5603]], "relaxed_in": "r²SCAN", "starting_structure": "a calculated one from the Alexandria database"}, "values": {"sites": {"La1": {"Vzz_1e21_V_per_m2": -2.36, "asymmetry": 0.84, "isotope": "139La", "quadrupole_coupling_size_MHz": 11.7, "highest_NQR_line_MHz": 2.32}, "La2": {"Vzz_1e21_V_per_m2": -10.9, "asymmetry": 0.07, "isotope": "139La", "quadrupole_coupling_size_MHz": 54.1, "highest_NQR_line_MHz": 11.6}, "Pd1": {"Vzz_1e21_V_per_m2": 7.36, "asymmetry": 0.51, "isotope": "105Pd", "quadrupole_coupling_size_MHz": 118, "highest_NQR_line_MHz": 33.7}, "Pd2": {"Vzz_1e21_V_per_m2": -17.0, "asymmetry": 0.68, "isotope": "105Pd", "quadrupole_coupling_size_MHz": 271, "highest_NQR_line_MHz": 75.7}, "Ga": {"Vzz_1e21_V_per_m2": -4.27, "asymmetry": 0.91, "Vzz_axis": "at 56° to its shortest bond (to Pd)", "isotope": "69Ga", "quadrupole_coupling_size_MHz": 17.7, "highest_NQR_line_MHz": 9.97}}}, "ground_state": {"method": "r²SCAN", "program": "our DFT code", "energy_above_hull_meV_per_atom": 26, "magnetic_order": "none"}, "notes_on_the_results": {"notes": ["By Löwdin's projections, Ga's p orbital along the axis of Vzz holds 0.80 electrons, and the two across it 0.71 each on average. These counts move charge from anions to cations, so they compare only between sites with like neighbours, and to about 0.03 electron. In our tests an imbalance of under 0.2 electron followed the gradient poorly.", "The gradient at Pd1 and Pd2 is what is left of large parts that cancel. In our repeats of gradients over 0.3 × 10²¹ V/m² that passed our other checks, our DFT code's and VASP's sizes differed by over a quarter at 3 of 36 sites of Pd and 12 of 55 of Pt.", "At La1, La2, Pd1 and Pd2, a coarser mesh of k-points may change the gradient by up to a quarter, or by 0.04 × 10²¹ V/m² where it is small.", "Where the asymmetry is near 1, Vzz's sign and axis say little."]}, "run_times": {"this_property": ["Our DFT code, r²SCAN single point with electric field gradients, 2 runs (14 atoms): 19 s (320 k-points) and 29 s (756 k-points) on 16 vCPUs (AMD EPYC).", "Our DFT code, r²SCAN single point (14 atoms, 320 k-points): 25 s on 16 vCPUs (AMD EPYC).", "Together these used 19 vCPU-minutes."]}}